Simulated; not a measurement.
{"formula": "Ge4SeS3", "space_group": "Pm", "property": "surface energy and band edges", "of": {"face": "(1 0 3)", "terminations": ["Ge, with 2 S at 0.23 Å beneath it as cut", "GeSeS, with Ge at 0.74 Å beneath it as cut"]}, "method": {"name": "r²SCAN+rVV10 on a slab, with HSE06 for the band edges that are marked so", "program": "dft", "known_error": "In our tests on ten faces, ionisation energies were on average 0.4 eV off in HSE06 and 0.8 in r²SCAN, and up to 1.1 and 1.7 too low (MgO), and seven faces' affinities 0.3 and 0.4 eV off on average, and up to 0.9 and 1.2; the surface energy is untested."}, "notes": ["Layers, chains or molecules can stay where the learned potential left them, with forces under the limit, so the outer atoms' moves are unsure.", "The cut breaks no bond between nearest neighbours.", "The slab's two sides differ, so its energy and stress are their means, and any pair of numbers is in the order of the terminations.", "The slab is bare and stoichiometric. A learned potential (PET-OMat) chose its cut and starting positions, from which r²SCAN+rVV10 relaxed it, with its middle held. A reconstruction may have been missed."], "caution": "The crystal's structure or ground state is in some doubt; see the notes after the results.", "values": {"mean_surface_energy_J_per_m2": 0.26, "ionisation_energy_eV": [4.81, 4.94], "electron_affinity_eV": [4.0, 4.14], "ionisation_energy_hse06_eV": [4.89, 5.03], "electron_affinity_hse06_eV": [3.81, 3.96], "mean_tensile_surface_stress_averaged_over_directions_N_per_m": 0.3, "outer_atoms_move_out_from_slab_middle_A": [{"Ge": 0.11}, {"Se": -0.16, "S": -0.23, "Ge": 0.09}]}, "structure": {"cell": {"a": 4.626, "b": 3.655, "c": 10.96, "beta": 90.07}, "sites": [["Ge", "1a", 0, 0, 0], ["Ge", "1a", 0.4955, 0, 0.3824], ["Ge", "1b", -0.0785, 0.5, 0.4843], ["Ge", "1b", 0.4126, 0.5, 0.8984], ["Se", "1a", 0.7201, 0, 0.8028], ["S", "1a", 0.2169, 0, 0.5641], ["S", "1b", 0.1998, 0.5, 0.3031], ["S", "1b", 0.6994, 0.5, 0.0768]], "relaxed_in": "r²SCAN+rVV10", "starting_structure": "a calculated one from the Open Quantum Materials Database", "slab": {"atoms": 48, "thickness_A": 17.2, "surface_cell": {"a": 3.65, "b": 17.69, "gamma": 90.0}}}, "ground_state": {"method": "r²SCAN+rVV10", "program": "dft", "energy_above_hull_meV_per_atom": 74, "magnetic_order": "none"}, "notes_on_the_results": {"notes": ["Another cut of this face gives 0.27 J/m², as the mean of its two sides.", "The remaining notes are on the crystal's structure and ground state.", "The crystal's relaxation moved far from the starting structure.", "At its size, the gap in r²SCAN+rVV10 is typically 20 to 40% too narrow, by our tests, and can be under half the real one."]}, "run_times": {"this_property": ["The learned potential PET-OMat, first guess at the structure, which DFT may not use (8 atoms): 12 s on 4 vCPUs (AMD EPYC).", "The learned potential PET-OMat, screening and relaxations of candidate slabs, 5 runs (at most 128 atoms): from 57 s (1 face) to 2.9 min (13 faces) on 16 vCPUs, summing to 8.4 min.", "r²SCAN+rVV10 single point, 15 runs (cell with vacuum): from 11 s (16 atoms, 56 k-points) to 57 s (48 atoms, 16 k-points) on 16 vCPUs, summing to 8.6 min.", "r²SCAN+rVV10 single point, 10 runs: from 8 s (8 atoms, 20 k-points, cell with vacuum) to 43 s (32 atoms, 5 k-points, cell with vacuum) on 4 vCPUs (AMD EPYC), summing to 3.6 min.", "r²SCAN+rVV10 relaxation in a fixed cell, 8 runs (cell with vacuum): from 7 s (8 atoms, 35 k-points, 4 steps) to 1.7 min (48 atoms, 14 k-points, 6 steps) on 16 vCPUs (AMD EPYC), summing to 5.8 min.", "r²SCAN+rVV10 single point with band energies, 4 runs (cell with vacuum): from 18 s (16 atoms, 56 k-points, bands at 33 k-points) to 1.7 min (48 atoms, 16 k-points, bands at 21 k-points) on 16 vCPUs (AMD EPYC), summing to 4.0 min.", "r²SCAN+rVV10 single point with band energies, 2 runs (8 atoms, bands at 1 k-point): 15 s (96 k-points) and 16 s (120 k-points) on 4 vCPUs (AMD EPYC).", "HSE06 single point with band energies (8 atoms, 96 k-points, bands at 7 k-points): 34 s on 16 vCPUs (AMD EPYC).", "HSE06 single point, 4 runs (cell with vacuum): from 15 s (8 atoms, 20 k-points) to 75 s (32 atoms, 5 k-points) on 16 vCPUs (AMD EPYC), summing to 3.0 min.", "Together these used 8.4 vCPU-hours.", "These runs were for 8 cuts of its faces together."]}}